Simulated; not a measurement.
{"formula": "Ag5(BF4)F4", "space_group": "I-4", "property": "infrared spectrum", "method": {"name": "r²SCAN, from the harmonic vibrations at Γ and the Born charges", "program": "dft", "known_error": "In our tests of r²SCAN on 200 measured infrared and Raman lines of 41 crystals, half of the frequencies were within 1.6% and nine in ten within 7%, soft ones worst, but no intensity was compared with a measurement."}, "notes": ["By symmetry, the optical modes are 9A, seen in Raman spectra alone; and 10B + 10E, seen in both Raman and infrared spectra.", "Only a few kinds of bond are examined in naming a mode's motion, so it may also stretch others.", "The lines are at their harmonic, transverse frequencies. Stability away from Γ wasn't calculated. Intensities are areas, averaged over directions and for a mole of the formula as it's written. A relative one has the largest as 100, and is null where symmetry forbids the line. Brackets give the direction of the field that is absorbed. Only the main shares of the kinetic energy are given.", "The remaining notes are on the crystal's structure and ground state.", "r²SCAN puts Cu's and Ag's filled d levels too high, so such a compound's gap is typically 1 to 2 eV too narrow, and can close."], "caution": "Some of these results are doubtful; see the notes after them.", "structure": {"cell": {"a": 6.913, "c": 8.587}, "sites": [["Ag", "2a", 0, 0, 0], ["Ag", "8g", 0.1287, 0.2877, 0.608], ["B", "2c", 0, 0.5, 0.25], ["F", "8g", 0.0031, 0.6673, 0.3414], ["F", "8g", 0.1268, 0.2832, 0.8854]], "relaxed_in": "r²SCAN", "starting_structure": "a calculated one from the Alexandria database"}, "values": {"infrared_active_lines": 20, "strongest_line_cm-1": 1046, "its_intensity_km_per_mol": 1385, "total_intensity_km_per_mol": 3712, "highest_polar_longitudinal_frequency_cm-1": 1073, "lines": [{"frequency_cm-1": 21, "symmetry": "B (∥ c)", "relative_intensity": 0, "raman_active": true, "kinetic_energy": "Ag 94%"}, {"frequency_cm-1": 32, "symmetry": "E (⊥ c)", "relative_intensity": 0, "raman_active": true, "kinetic_energy": "Ag 68%, F 30%"}, {"frequency_cm-1": 39, "symmetry": "A", "relative_intensity": null, "raman_active": true, "kinetic_energy": "Ag 82%, F 18%"}, {"frequency_cm-1": 46, "symmetry": "B (∥ c)", "relative_intensity": 0, "raman_active": true, "kinetic_energy": "Ag 94%"}, {"frequency_cm-1": 52, "symmetry": "A", "relative_intensity": null, "raman_active": true, "kinetic_energy": "Ag 88%"}, {"frequency_cm-1": 56, "symmetry": "E (⊥ c)", "relative_intensity": 0, "raman_active": true, "kinetic_energy": "Ag 81%, F 19%"}, {"frequency_cm-1": 72, "symmetry": "E (⊥ c)", "relative_intensity": 4, "raman_active": true, "kinetic_energy": "F 61%, Ag 36%"}, {"frequency_cm-1": 72, "symmetry": "A", "relative_intensity": null, "raman_active": true, "kinetic_energy": "Ag 90%"}, {"frequency_cm-1": 88, "symmetry": "B (∥ c)", "relative_intensity": 2, "raman_active": true, "kinetic_energy": "Ag 89%"}, {"frequency_cm-1": 99, "symmetry": "E (⊥ c)", "relative_intensity": 2, "raman_active": true, "kinetic_energy": "Ag 78%, F 20%"}, {"frequency_cm-1": 126, "symmetry": "B (∥ c)", "relative_intensity": 0, "raman_active": true, "kinetic_energy": "F 90%", "motion": "stretches Ag–F"}, {"frequency_cm-1": 147, "symmetry": "E (⊥ c)", "relative_intensity": 5, "raman_active": true, "kinetic_energy": "F 71%, Ag 28%", "motion": "stretches Ag–F"}, {"frequency_cm-1": 168, "symmetry": "A", "relative_intensity": null, "raman_active": true, "kinetic_energy": "F 83%, Ag 17%", "motion": "turns BF₄ groups"}, {"frequency_cm-1": 179, "symmetry": "A", "relative_intensity": null, "raman_active": true, "kinetic_energy": "F 85%", "motion": "stretches Ag–F"}, {"frequency_cm-1": 181, "symmetry": "B (∥ c)", "relative_intensity": 35, "raman_active": true, "kinetic_energy": "F 70%, Ag 28%", "motion": "stretches Ag–F"}, {"frequency_cm-1": 188, "symmetry": "E (⊥ c)", "relative_intensity": 37, "raman_active": true, "kinetic_energy": "F 86%", "motion": "stretches Ag–F"}, {"frequency_cm-1": 205, "symmetry": "B (∥ c)", "relative_intensity": 0, "raman_active": true, "kinetic_energy": "F 93%", "motion": "stretches Ag–F"}, {"frequency_cm-1": 208, "symmetry": "E (⊥ c)", "relative_intensity": 13, "raman_active": true, "kinetic_energy": "F 87%", "motion": "stretches Ag–F"}, {"frequency_cm-1": 212, "symmetry": "A", "relative_intensity": null, "raman_active": true, "kinetic_energy": "F 96%", "motion": "stretches Ag–F"}, {"frequency_cm-1": 239, "symmetry": "B (∥ c)", "relative_intensity": 0, "raman_active": true, "kinetic_energy": "F 93%", "motion": "stretches Ag–F"}, {"frequency_cm-1": 267, "symmetry": "E (⊥ c)", "relative_intensity": 5, "raman_active": true, "kinetic_energy": "F 92%", "motion": "stretches Ag–F"}, {"frequency_cm-1": 277, "symmetry": "A", "relative_intensity": null, "raman_active": true, "kinetic_energy": "F 97%", "motion": "stretches Ag–F"}, {"frequency_cm-1": 350, "symmetry": "A", "relative_intensity": null, "raman_active": true, "kinetic_energy": "F 99%", "motion": "bends BF₄ groups"}, {"frequency_cm-1": 390, "symmetry": "B (∥ c)", "relative_intensity": 0, "raman_active": true, "kinetic_energy": "F 100%", "motion": "bends BF₄ groups"}, {"frequency_cm-1": 501, "symmetry": "B (∥ c)", "relative_intensity": 0, "raman_active": true, "kinetic_energy": "F 92%", "motion": "bends BF₄ groups"}, {"frequency_cm-1": 535, "symmetry": "E (⊥ c)", "relative_intensity": 2, "raman_active": true, "kinetic_energy": "F 92%", "motion": "bends BF₄ groups"}, {"frequency_cm-1": 784, "symmetry": "A", "relative_intensity": null, "raman_active": true, "kinetic_energy": "F 100%", "motion": "stretches B–F symmetrically"}, {"frequency_cm-1": 1029, "symmetry": "B (∥ c)", "relative_intensity": 61, "raman_active": true, "kinetic_energy": "B 81%, F 19%", "motion": "stretches B–F antisymmetrically"}, {"frequency_cm-1": 1046, "symmetry": "E (⊥ c)", "relative_intensity": 100, "raman_active": true, "kinetic_energy": "B 80%, F 20%", "motion": "stretches B–F antisymmetrically"}]}, "ground_state": {"method": "r²SCAN", "program": "dft", "energy_above_hull_meV_per_atom": 88, "magnetic_order": "none"}, "notes_on_the_results": {"notes": ["The Born charges, as means over directions and each element's atoms, are 1.34 for Ag, 2.48 for B and −1.15 for F. A line's dipole needn't follow from the mean Born charges, since their principal values run from 0.98 to 1.54 for Ag and from −1.66 to −0.62 for F.", "In this method a strain lowers the structure's energy, so it is mechanically unstable, and these values are for it undistorted."]}, "run_times": {"this_property": ["r²SCAN DFPT Γ-point phonons, permittivity and Born charges with their ground state (14 atoms, 5×5×5 k-mesh, further k-points of its own for the field's response): 81 s on 16 vCPUs (AMD EPYC)."]}}